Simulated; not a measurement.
{"formula": "PuCu6Al6", "space_group": "Immm", "property": "relaxed structure and formation energy", "method": {"name": "r²SCAN", "program": "dft", "known_error": "On compounds of Pa to Cm in our tests, with or without rVV10, it missed over 50 measured formation enthalpies by 0.07 to 0.08 eV per atom and 147 volumes by 2.2% on average."}, "notes": ["A learned potential took the relaxation's first steps, and DFT finished it. No distortion of lower symmetry was looked for, except any that an order of spins or orbitals brings, so the crystal may be unstable against one.", "The values with spin–orbit coupling rest on a further run, with no atom moved and the spins started along c. All the others leave it out. With Pa to Cm we haven't tested the coupling's effect on the formation energy against measurement, and it can differ much between functionals and between programs.", "The hull is built from a list of measured and predicted phases of these elements, in the same method. Most of those were relaxed by a learned potential and then loosely by DFT, which in a few left the potential's cell as it was.", "In our tests the cohesive energies of 22 transition metals missed by 0.4 eV per atom on average, and a compound carries its elements' errors in proportion.", "In our tests the cohesive energies of Th to Cm missed by up to 1 eV per atom.", "The density takes Pu's mass number as 244.", "The states at the Fermi level are averaged over about 0.1 eV.", "A label such as Cu1 counts that element's sites, in the structure's order.", "Our list of phases has no other structure of this formula, so none was compared.", "A partly filled 5f shell has several states in r²SCAN, and a calculation can end in one that is up to 0.1 eV per atom above the lowest, with another gap and another ranking of the magnetic orders. In our tests, r²SCAN's volumes for metals with moments on plutonium ran from 6% too small to 10% too large.", "The moments on plutonium are the spins alone, without the orbital moment, which opposes the spin and is usually as large or larger. The real moments on plutonium, and their order, may be quite different, and in many such metals they vanish. With five 5f electrons plutonium's real moment is about 1 μB at most, and with six it is zero, so a larger spin here doesn't mean a larger real moment.", "Plutonium has no stable isotope, so this crystal is radioactive.", "DFT can miss strong correlation in the 5f bands of plutonium, so the real states at the Fermi level may be quite different.", "r²SCAN can give a metal moments that are too large, or that the real one lacks, and can choose the wrong order."], "structure": {"cell": {"a": 4.985, "b": 8.596, "c": 8.722}, "sites": [["Pu", "2a", 0, 0, 0], ["Cu", "4h", 0, 0.2681, 0.5], ["Cu", "8k", 0.25, 0.25, 0.25], ["Al", "4g", 0, 0.3456, 0], ["Al", "4i", 0, 0, 0.3485], ["Al", "4j", 0.5, 0, 0.2034]], "relaxed_in": "r²SCAN", "before_relaxation": {"source": "a calculated one from the Alexandria database", "space_group": "Immm", "cell": {"a": 5.059, "b": 8.642, "c": 8.763}, "sites": [["Pu", "2a", 0, 0, 0], ["Cu", "4h", 0, 0.2678, 0.5], ["Cu", "8k", 0.25, 0.25, 0.25], ["Al", "4g", 0, 0.3463, 0], ["Al", "4i", 0, 0, 0.348], ["Al", "4j", 0.5, 0, 0.2001]]}}, "values": {"formation_energy_eV_per_atom": -0.338, "energy_above_hull_meV_per_atom": 0, "cohesive_energy_eV_per_atom": 4.04, "band_gap_eV": 0.0, "states_at_fermi_level_per_eV_per_atom": 0.35, "unenhanced_sommerfeld_coefficient_mJ_per_K2_per_mol_of_atoms": 0.83, "density_g_per_cm3": 7.0, "volume_Å3_per_atom": 14.37, "magnetic_order": "antiferromagnetic", "kind_of_order_is_decided_in_this_method": true, "net_moment_μB_per_formula_unit": 0.0, "formation_energy_with_spin_orbit_eV_per_atom": -0.34, "band_gap_with_spin_orbit_eV": 0.0, "states_at_fermi_level_with_spin_orbit_per_eV_per_atom": 0.35, "dimensions_of_bonding": 3, "is_polar": false, "nearest_neighbours_Å": {"Cu–Cu": 2.49, "Cu–Al": 2.52, "Pu–Al": 2.97}, "neighbours": {"Pu": "8 Al (2 at 2.97, 2 at 3.04 and 4 at 3.06 Å) and 12 Cu (4 at 3.19 and 8 at 3.31 Å)", "Cu1": "4 Cu at 2.52 Å, 6 Al (2 at 2.66, 2 at 2.67 and 2 at 2.68 Å) and 2 Pu at 3.19 Å [distorted icosahedron]", "Cu2": "4 Cu (2 at 2.49 and 2 at 2.52 Å), 6 Al (2 at 2.52, 2 at 2.63 and 2 at 2.64 Å) and 2 Pu at 3.31 Å [icosahedron]", "Al1": "6 Cu (4 at 2.64 and 2 at 2.68 Å), 7 Al (1 at 2.65, 2 at 2.91 and 4 at 3.12 Å) and 1 Pu at 2.97 Å", "Al2": "6 Cu (4 at 2.63 and 2 at 2.66 Å), 7 Al (1 at 2.64, 2 at 2.80 and 4 at 3.12 Å) and 1 Pu at 3.04 Å", "Al3": "6 Cu (4 at 2.52 and 2 at 2.67 Å), 4 Al (2 at 2.80 and 2 at 2.91 Å) and 2 Pu at 3.06 Å [distorted icosahedron]"}, "lowest_mixture_of_other_formulas": [{"formula": "PuCu5Al7", "space_group": "Imm2", "share_of_atoms": 0.458, "formation_energy_eV_per_atom": -0.346, "structure_is_from": "Alexandria"}, {"formula": "Cu9Al4", "space_group": "P-43m", "share_of_atoms": 0.292, "formation_energy_eV_per_atom": -0.23, "structure_is_from": "the Materials Project"}, {"formula": "PuCu2Al3", "space_group": "P6/mmm", "share_of_atoms": 0.25, "formation_energy_eV_per_atom": -0.4, "structure_is_from": "Alexandria"}], "energy_above_that_mixture_meV_per_atom": -13}, "notes_on_the_results": {"notes": ["The formation energy is relative to distorted δ-Pu (not its usual form, antiferromagnetic in r²SCAN, unlike the real metal), fcc Cu and fcc Al.", "The relaxed crystal is itself among the listed phases, one from Alexandria."]}, "run_times": {"relaxation_and_ground_state": ["The learned potential PET-OMat, first guess at the structure, which DFT may not use (13 atoms): 4 s on 4 vCPUs (AMD EPYC).", "r²SCAN single point, 5 runs (13 atoms, spin-polarised): from 30 s (45 k-points) to 4.3 min (600 k-points) on 4 vCPUs, summing to 8.0 min.", "r²SCAN single point, 4 runs (26 atoms, spin-polarised): from 24 s (80 k-points, light settings) to 6.3 min (300 k-points) on 16 vCPUs, summing to 8.4 min.", "r²SCAN relaxation, 2 runs (13 atoms, spin-polarised): 4.6 min (500 k-points, 4 steps) and 5.5 min (256 k-points, 5 steps) on 4 vCPUs (Intel Xeon 6975P-C).", "r²SCAN relaxation, 2 runs (spin-polarised, 3 steps): 2.3 min (13 atoms, 600 k-points) and 4.9 min (26 atoms, 300 k-points) on 16 vCPUs (Intel Xeon).", "r²SCAN single point with band energies (26 atoms, 300 k-points, bands at 201 k-points, spin-polarised): 7.8 min on 16 vCPUs (Intel Xeon).", "r²SCAN single point with density of states (26 atoms, 81 k-points, 648-point k-mesh for the density of states, spin-polarised): 1.9 min on 16 vCPUs (Intel Xeon).", "r²SCAN+SOC single point with density of states (26 atoms, 81 k-points, 648-point k-mesh for the density of states): 97 s on one H100 GPU.", "Together these used 8.0 vCPU-hours and 97 s of an H100."]}}